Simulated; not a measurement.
{"defect": "a dangling bond on Si, backed by two C and one N", "passivant": "OH", "place": "0.7 Å into the 4H-SiC from interface 2, 4H-SiC(11-20) under nitrided SiO₂", "stack": "nitrided SiO₂ on 4H-SiC(11-20)", "series": ["one dangling bond's passivants (at H164, a dangling bond on Si, backed by two C and one N) in a stack of nitrided SiO₂ on 4H-SiC(11-20), by the passivant", "OH on the dangling bonds in a stack of nitrided SiO₂ on 4H-SiC(11-20)"], "model": "The clean cell has 251 atoms and is 10.7 × 10.1 Å in the plane. It repeats 15 Å of 4H-SiC and 12 Å of amorphous SiO₂, with no vacuum. In the plane the 4H-SiC has r²SCAN's lattice constant (a = 3.078 Å). The film is one small, fully bonded network of about 2.3 g/cm³, which stands in for the glass. Each face has seven Si–O and one C–Si bonds to the film, with six threefold N atoms in place of C. The cell is one of 48 networks that were annealed by switching bonds under a model of springs, with four H atoms on chosen sorts of site. The learned potential PET-MAD relaxed the lowest, and r²SCAN chose among eight for a low energy, a clean gap, a small field in the channel and a usual density. The cell was aged until 47 anneals and pushes with PET-MAD proposed nothing that r²SCAN put 0.01 eV lower. r²SCAN then relaxed its atoms and its period. A real interface has many local structures, and this is only one.", "method": "Plane-wave PAW DFT in our DFT code, with waves that fade out about a cutoff of 510 eV and end at 561, the one k-point (¼, ¼, ¼) and 0.01 eV of Gaussian smearing. The meta-GGA r²SCAN and the screened hybrid HSE06 each relaxed all the atoms, at a fixed lattice. The learned potential PET-MAD, which knows no charge, relaxed 12 starts of the bare defect and 48 with the passivant, and proposed their forms. Rough neutral single points, and then the relaxed states' orbitals, suggested which charges could be stable with the Fermi level between about -1.6 and 4.7 eV on HSE06's scale below. No charge past ±4 was tried, nor past ±2 in a cell that differs from the clean one only by an O atom or an added H. r²SCAN relaxed the likeliest forms, and any that were built by rule, with the charge +1, 0 or −1 when bare and 0 with the passivant. In each charge that the passivated one held, it also relaxed any new form among the lowest two that another learned potential found from those forms and 32 or more distortions. For the passivated defect that search had two rounds, whose starts and forms are counted together, repeats included. The second had more and other distortions, and handed up to twice as many forms to r²SCAN. HSE06 relaxed the lowest of them, and further starts. Each charge's lowest state was then solved again with a free spin and a search for lower electronic states. A charge counts only if it stays at the defect, and its periodic images are removed by this study's own solution of Komsa and Pasquarello's model for layered dielectrics. The single points are only of the charges that HSE06 holds. So small a cell can't show a shallow level. A layer's band edges are calculated apart, in the same functional on a k-mesh, and lined up by the potential at its inner atoms. They are the bulk material's, and lack a thin layer's confinement, though a monolayer's are those of the lone sheet. A crystal's have r²SCAN's shift from spin–orbit coupling, which nothing else has, and a glass's lie in the tails of its bands. No energy has vibrations or temperature.", "known_errors": "Against 10 measured activation energies of H₂'s reaction with dangling bonds and of the H's loss, with zero-point terms, HSE06 was 0.35 eV off on average (16% of their size). That missed our marks, but beat predicting no change between like cases. The others' mean misses were: HISS 0.36 eV (17%), r²SCAN 0.39 eV (18%). At the Si and Ge of a channel, its barriers counted from H₂ in the gas were on average 0.33 eV too low (21%), and its energies to free an H atom 0.48 eV too high (18%). Some of the measured barriers count from H₂ dissolved in the oxide, which could move that first error by 0.1 eV (6%) either way. Those are all in Si, SiGe, SiC or SiO₂, and no other material's, passivant's or step's energy was checked. r²SCAN's anharmonic X–H stretches were on average 2.6% from 12 measured ones, some of them on free surfaces. That failed our check, as it did no better between like cases than predicting no change. Against 10 measured levels of dangling bonds at Si and SiC under SiO₂, HSE06 was 0.58 eV off on average (28% of the gap). That failed our check, as it did no better between like cases than predicting no change. On Si its +1/0 levels were on average 0.31 eV too low (28%), and its 0/−1 levels 0.13 eV too high (12%). On SiC those of a C adatom over a second-layer C, which may not be the measured centre, were 2.01 eV too high (62%). On the hollow site, which was tried afterwards, its +1/0 level was 0.43 eV too low (13%), and its 0/−1 level 0.92 eV too high (28%). Against 46 measured levels of main-group defects in bulk crystals, placed in the middle of such stacks' channels, HSE06 gave a value for 43, and was 0.13 eV off on average (7% of the gap). That missed our marks, but beat predicting no change between like cases. Against 24 measured levels of transition metals placed likewise, HSE06 was 0.18 eV off on average (13% of the gap). That passed our check. Against 9 measured levels in insulators, which are less surely assigned, HSE06 gave a value for 7, and was 0.54 eV off on average (8% of the insulator's calculated gap), mostly too low. That missed our marks, but beat predicting no change between like cases. Against 36 measured valence offsets at insulators, HSE06 was 0.73 eV off on average (36% of their size), mostly too low. That missed our marks, but beat predicting no change between like cases. HSE06's isotropic hyperfine couplings were a median of 22% from 9 measured ones. That missed our marks, but beat predicting no change between like cases. A 4×4 k-mesh moved r²SCAN's formation energies of seven defects by up to 0.03 eV (about 1%) in a stack on Si that is 12 Å wide, and a Si vacancy's by 0.18 eV (about 5%) in one of 11 Å. The search for forms had one round unless the method says two, and it can miss a lower one, above all in a glass. After one round, a harder search put some charge over 0.1 eV lower in r²SCAN in 18 of 70 random defects, by 0.55 eV on average (19% of those formation energies) and up to 1.3. After two, a third round did so in 8 of 50 others, by 0.47 eV on average (23% of those formation energies) and up to 1.0. A state with fewer than two unpaired electrons had our DFT code's light search for lower electronic states, and its standard one lowered none of 180 such states. In 139 defects, VASP's r²SCAN levels on the same structures differed by 0.02 eV on average (0.8% of the first layer's HSE06 gap). In 73 cases drawn at random, a wider search from another seed found a passivated form over 0.1 eV lower in r²SCAN for 21, by up to 3.44 eV (74% of its binding energy). In 69 cases, VASP's r²SCAN binding energy on the same structures differed by 0.03 eV on average (0.5%).", "notes": ["The stack was built round an H atom at this site, so a larger passivant may have less room than one that was there as the insulator grew.", "In each charge the search preferred forms in which the passivant stays as a cap on that atom. One with other bonds can be lower.", "With the passivant: No other charge was run, as no form had an orbital at the defect that could take one in that range. This cell can't show a shallow level.", "With the passivant: The defect may have further levels in its own layer's wider gap, since a charge whose orbital lies in the bands of 4H-SiC can't be kept on it here.", "With the passivant: In charge 0 it lies 0.5 Å into the amorphous SiO₂ from interface 2, 4H-SiC(11-20) under nitrided SiO₂."], "conventions": "Edges, levels and orbitals count from each functional's own valence edge of 4H-SiC, where that layer comes nearest to the bare defect. A built-in field makes that edge vary with depth, which moves any energy that changes the charge. A binding energy is what it takes to remove the passivant, and a reaction energy is negative where passivation gives energy off. An energy at an edge or at mid-gap has the Fermi level there in 4H-SiC, and each defect in its lowest held charge. Atoms keep their numbers in the clean stack, added ones follow those, and z runs across the layers. Each near atom is at its periodic image nearest the defect, so a bond may cross the cell's edge. An IAO charge is an atom's charge in our DFT code's intrinsic atomic orbitals.", "band_edges_eV": {"HSE06": {"4H-SiC": {"valence": 0.0, "conduction": 3.13}, "amorphous SiO₂": {"valence": -2.6, "conduction": 4.88}}, "HISS": {"4H-SiC": {"valence": 0.0, "conduction": 3.67}, "amorphous SiO₂": {"valence": -2.97, "conduction": 5.57}}, "TASK": {"4H-SiC": {"valence": 0.0, "conduction": 2.96}, "amorphous SiO₂": {"valence": -2.42, "conduction": 6.07}}, "r²SCAN": {"4H-SiC": {"valence": 0.0, "conduction": 2.6}, "amorphous SiO₂": {"valence": -2.16, "conduction": 4.2}}, "G₀W₀ from HSE06, in the bulk crystal, on HSE06's scale, with no like correction to the defect's levels": {"known_error": "G₀W₀'s edges aren't shown to be better than the hybrids'. It has no vertex terms or vibrations, its gap of Si is 1.41 eV, or 26% over the 1.12 measured at room temperature, and a start from r²SCAN made seven crystals' gaps 6 to 15% narrower.", "4H-SiC": {"valence": -0.68, "conduction": 3.01}}}, "binding_energy_eV": {"against a free OH radical": {"with both in charge 0": {"HSE06": 5.37, "HISS": 5.49, "r²SCAN": 5.5}, "at the valence edge": {"HSE06": 3.96, "HISS": 3.84, "r²SCAN": 4.57}, "at mid-gap": {"HSE06": 5.37, "HISS": 5.49, "r²SCAN": 5.5}, "at the conduction edge": {"HSE06": 5.0, "HISS": 5.05, "r²SCAN": 5.27}}}, "reaction_energy_at_mid-gap_eV": {"exchanging atoms with O₂ molecules and H₂ molecules": {"HSE06": -4.98, "HISS": -5.27, "r²SCAN": -5.05}, "from H₂O, giving off 1/2 H₂": {"HSE06": -2.36, "HISS": -2.51, "r²SCAN": -2.56}}, "effect on the gap of 4H-SiC": {"bare, it has a deep level in the gap; with the passivant, it is neutral across the gap": ["HSE06", "HISS", "r²SCAN"]}, "lowest_held_charges_as_the_Fermi_level_rises_through_that_gap": {"bare": {"HSE06": ["+1", "0", "−1"], "HISS": ["+1", "0", "−1"], "TASK": ["+1", "0", "−1"], "r²SCAN": ["+1", "0", "−1"]}, "passivated": {"HSE06": ["0"], "HISS": ["0"], "r²SCAN": ["0"]}}, "charge_transition_levels_eV": {"bare": {"+1/0": {"HSE06": 1.41, "HISS": 1.66, "TASK": 1.07, "r²SCAN": 0.93}, "0/−1": {"HSE06": 2.77, "HISS": 3.23, "TASK": 2.63, "r²SCAN": 2.37}}, "passivated": "No deep level was found."}, "agreement_of_the_functionals": {"spread_of_the_binding_energy_at_mid-gap": "0.13 eV, or 2% of HSE06's binding energy", "all_give_the_reaction_with_the_elements_one_sign": true, "all_give_one_effect_on_the_gap": true}, "bare_at_mid-gap_in_HSE06": [{"charge": "0", "net_spin_moment_mu_B": 1, "atoms": [{"atom": "Si1", "bonds_angstrom": {"N2": 1.78, "C20": 1.91, "C8": 1.935}, "bond_angles_degrees": [106.2, 108.5, 115.8], "iao_charge": 0.86, "iao_charge_in_the_clean_stack": 1.02}], "largest_move_of_a_host_atom_angstrom": {"within 5 Å": 0.01, "beyond": 0.01}, "hirshfeld_spins": {"Si1": 0.6}, "hyperfine_couplings_MHz": [{"atom": "Si1", "isotope": "Si-29", "isotropic": -722.8, "principal_values": [-861.8, -653.7, -652.9]}, {"atom": "C20", "isotope": "C-13", "isotropic": 35.4, "principal_values": [29.4, 29.8, 47.1]}, {"atom": "C8", "isotope": "C-13", "isotropic": 34.1, "principal_values": [28.0, 28.3, 46.1]}, {"atom": "Si21", "isotope": "Si-29", "isotropic": -26.0, "principal_values": [-31.3, -23.6, -23.0]}], "localised_orbitals": [{"eV": 0.82, "spin": "up", "filling": 1.0, "share_on_the_near_atoms": 0.86, "largest_shares": {"Si1": 0.5, "C20": 0.09, "C8": 0.08}}, {"eV": 3.35, "spin": "down", "filling": 0.0, "share_on_the_near_atoms": 0.79, "largest_shares": {"Si1": 0.46}}], "included_correction_for_periodic_images_eV": 0.0}], "passivated_in_HSE06": [{"charge": "0", "net_spin_moment_mu_B": 0, "atoms": [{"atom": "O252", "bonds_angstrom": {"H253": 0.964, "Si1": 1.618}, "bond_angles_degrees": [118.6], "iao_charge": -0.83}, {"atom": "H253", "bonds_angstrom": {"O252": 0.964}, "iao_charge": 0.39}, {"atom": "Si1", "bonds_angstrom": {"O252": 1.618, "N2": 1.77, "C20": 1.888, "C8": 1.925}, "bond_angles_degrees": [105.9, 106.9, 107.0, 108.8, 112.5, 115.2], "iao_charge": 1.37, "iao_charge_in_the_clean_stack": 1.02}], "new_bonds_angstrom": {"Si1–O252": 1.62, "O252–H253": 0.96}, "largest_move_of_a_host_atom_angstrom": {"within 5 Å": 0.13, "beyond": 0.04}, "included_correction_for_periodic_images_eV": 0.0, "near_atoms_angstrom": {"O252": [-0.36, -0.28, -0.16], "H253": [-0.18, 0.19, -0.98], "Si1": [0.54, 0.08, 1.14], "N2": [0.48, 1.84, 1.34], "C8": [2.31, -0.67, 1.04], "C20": [-0.36, -0.68, 2.61], "O229": [0.56, 0.61, -2.67], "O210": [-1.74, 2.32, -0.32], "O245": [1.16, -1.83, -2.12], "Si11": [-1.11, 2.58, 1.17], "Si177": [1.75, -0.47, -2.74], "O207": [-2.15, -2.58, -0.12], "Si29": [-2.16, -0.03, 2.65], "Si7": [2.22, -2.64, 1.08], "Si19": [-0.33, -2.57, 2.65], "O197": [-2.7, -1.06, -2.34], "Si17": [1.42, 2.47, 2.69], "O239": [-1.07, 2.49, -2.9], "Si178": [-0.45, 1.29, -3.75], "Si21": [3.18, -0.06, 2.68], "Si33": [0.51, -0.06, 4.2]}}], "hydrogen's_vibrations_in_r²SCAN": {"charge": "0", "stretches_with_only_that_bond's_atoms_moving_per_cm": [{"bond": "O252–H253", "length_angstrom": 0.967, "with_H": {"harmonic": 3680, "anharmonic_fundamental": 3463}, "with_D": {"harmonic": 2679, "anharmonic_fundamental": 2564}}]}, "higher_forms_with_the_passivant": {"charge 0": {"r²SCAN": [{"eV_higher": 0.07, "net_spin_moment_mu_B": 0, "new_bonds_angstrom": {"Si1–O252": 1.62, "O252–H253": 0.97}}]}}, "run_times": ["r²SCAN relaxation in our DFT code, 5 runs (250 to 251 atoms): 35 to 96 s each on 16 vCPUs (AMD EPYC).", "search of the defect's forms with the learned potential PET-MAD, 3 runs (250 to 252 atoms): 278 to 561 s each on 16 vCPUs (AMD EPYC, Intel Xeon).", "r²SCAN single point with a search for lower states in our DFT code, 4 runs (250 to 251 atoms): 76 to 328 s each on 16 vCPUs (AMD EPYC, Intel Xeon).", "r²SCAN rough single points on the proposed forms in our DFT code, 5 runs (250 to 252 atoms): 49 to 77 s each on 16 vCPUs (AMD EPYC, Intel Xeon).", "HSE06 relaxation in our DFT code (251 atoms): 246 s on 16 vCPUs (AMD EPYC).", "HSE06 single point with a search for lower states in our DFT code, 4 runs (250 to 251 atoms): 25 to 39 s each on one H200.", "HSE06 relaxation in our DFT code, 3 runs (250 atoms): 13 to 22 s each on one H200.", "HISS single point with a search for lower states in our DFT code, 4 runs (250 to 251 atoms): 39 to 83 s each on one H200.", "TASK single point with a search for lower states in our DFT code, 4 runs (250 to 251 atoms): 71 to 154 s each on 16 vCPUs (AMD EPYC).", "r²SCAN relaxation in our DFT code, 6 runs (252 atoms): 9 to 20 s each on one H100.", "relaxations with a learned potential, and not DFT, 2 runs (252 atoms): 6 s each on one shared H100.", "r²SCAN single point with a search for lower states in our DFT code (252 atoms): 11 s on one H100.", "HSE06 relaxation in our DFT code (252 atoms): 13 s on one H100.", "HSE06 single point with a search for lower states in our DFT code (252 atoms): 28 s on one H100.", "HISS single point with a search for lower states in our DFT code (252 atoms): 47 s on one H100.", "r²SCAN displacements of hydrogen in our DFT code (252 atoms): 302 s on 16 vCPUs (Intel Xeon)."]}